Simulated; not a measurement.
{"material": "amorphous In₉₃Sn₇ oxide", "family": "amorphous oxide semiconductors", "design": {"base": "In", "second": "Sn", "second_percent": 7, "third": null, "third_percent": 0, "fourth": null, "fourth_percent": 0}, "nominal_atomic_percent": {"In": 36.69, "O": 60.55, "Sn": 2.76}, "method": "One cell of this glass, which learned potentials quenched from the melt and DFT then relaxed. One cell's values scatter about the glass's. Springs kept the hot anions from pairing. So fast a quench leaves more disorder than a real glass has, and the composition may really crystallise or unmix. VASP then calculated the cells in r²SCAN+rVV10 at one k-point, without spin. A cell counts as relaxed if no force is over 0.15 eV/Å. A learned potential proposes how the ions follow a strain or a field, and directions in which it slides are pinned. That can leave one cell's modulus a fifth too high. The moduli are Voigt's averages, an upper bound. Neighbours are counted within 1.32 times the cation's usual distance to its three nearest anions, and their means are over the cations. The mean bond length averages each kind of bond's median. The formation energy is from the elements' crystals and molecules, whose runs had their own cutoff and k-meshes, with no correction. The electrons' responses are plain r²SCAN's. The spectrum is of independent electrons on a finer mesh, with the empty bands raised by HSE06's shift. Tauc's line is fitted where α is 30,000 to 200,000 per cm, and no gap is given where it ends well below the cells' lowest transitions. The index is at 633 nm, from ε∞ in a finite field, with that spectrum's dispersion.", "check_against_measurements": {"summary": "Against measurements on dense films and bulk glasses of oxides and oxynitrides, this method's mean error, and its root-mean-square error in a change, were: density 1% low and 5% (45 cases); Young's modulus 18% low and 21% (29 cases); index 1% high and 3% (34 cases); dielectric constant κ 3% low and 37% (76 cases); Tauc gap 13% low and 23% (31 cases, and 1 with no value). Over amorphous materials of all sorts, they were 1% high and 2% for 50 bond lengths, and 1% high and 13% for 53 coordination numbers. No formation energy or thermal conductivity was compared.", "properties": {"density": {"bar": "met", "least_change_taken_as_resolved": "12%"}, "Young's modulus": {"bar": "missed, with an error in a change of 21% (23% among films), against a bar of 11% and 64% for predicting no change", "least_change_taken_as_resolved": "26%"}, "refractive index": {"bar": "missed, with an error in a change of 4.1% among films, against a bar of 3.5% and 19% for predicting no change", "least_change_taken_as_resolved": "7%"}, "dielectric constant κ": {"bar": "missed, with an error in a change of 37% (45% among films), against a bar of 15% and 90% for predicting no change", "least_change_taken_as_resolved": "57%"}, "mean bond length": {"bar": "missed, with an error in a change of 2.7% among films, against a bar of 2% and 22% for predicting no change", "least_change_taken_as_resolved": "4%"}, "mean coordination number": {"bar": "missed, with an error in a change of 13% (15% among films), against a bar of 10% and 69% for predicting no change", "least_change_taken_as_resolved": "17%"}}}, "atoms_in_the_cell": {"In": 36, "O": 60, "Sn": 3}, "density_g_per_cm3": 6.905, "youngs_modulus_gpa": 120.038, "mean_coordination": 5.667, "mean_bond_length_angstrom": 2.171, "formation_energy_ev_per_atom": -1.778, "bulk_modulus_gpa": 116.276, "shear_modulus_gpa": 45.197, "failures": [], "structure_from_the_learned_potential": {"cubic_cell_side_angstrom": 10.962, "positions_angstrom": {"In": [[10.145, 4.509, 0.658], [5.995, 3.371, 7.407], [2.327, 10.23, 9.793], [6.733, 9.74, 2.353], [5.356, 3.742, 4.356], [0.236, 0.298, 7.011], [10.926, 7.917, 6.421], [8.177, 7.034, 1.581], [3.968, 4.95, 10.503], [0.105, 1.762, 2.12], [8.398, 1.425, 5.302], [10.263, 10.028, 0.374], [5.315, 7.211, 4.197], [4.123, 1.551, 1.783], [7.741, 9.337, 6.103], [8.09, 6.144, 6.743], [7.692, 2.116, 1.973], [2.767, 2.546, 7.508], [7.453, 9.662, 9.663], [2.874, 5.421, 5.716], [4.758, 7.31, 8.21], [2.754, 8.772, 5.595], [2.574, 4.779, 2.427], [0.011, 3.435, 5.683], [8.319, 4.554, 4.07], [1.581, 2.243, 10.483], [2.56, 9.706, 2.49], [0.108, 6.152, 3.913], [4.848, 7.888, 0.635], [10.016, 7.405, 9.352], [1.53, 7.465, 0.593], [2.552, 0.944, 4.571], [5.145, 10.622, 7.652], [5.363, 1.729, 10.023], [9.272, 2.053, 9.239], [5.487, 0.15, 4.529]], "O": [[3.534, 8.288, 3.692], [4.123, 5.36, 3.905], [1.489, 4.247, 7.041], [6.775, 0.288, 6.225], [10.042, 7.89, 4.529], [9.792, 1.867, 7.02], [4.645, 10.565, 2.629], [9.302, 2.523, 0.773], [0.314, 5.985, 10.535], [9.828, 0.187, 2.327], [0.264, 6.575, 7.924], [7.032, 6.078, 4.918], [6.259, 5.504, 7.71], [6.548, 0.412, 9.032], [4.368, 1.945, 3.989], [8.718, 5.891, 8.708], [8.82, 8.36, 10.732], [9.258, 10.949, 9.651], [0.521, 8.994, 1.926], [1.615, 0.965, 8.561], [9.519, 10.494, 5.357], [1.396, 1.796, 5.959], [5.496, 3.822, 9.759], [0.766, 0.547, 0.276], [3.406, 6.361, 0.933], [8.993, 8.105, 7.204], [9.449, 5.576, 2.569], [6.19, 7.452, 2.223], [6.39, 9.087, 4.523], [4.173, 3.814, 6.274], [2.136, 1.006, 2.561], [6.448, 8.815, 7.846], [1.413, 4.39, 4.291], [0.952, 3.464, 1.325], [0.629, 8.811, 10.068], [1.147, 6.232, 2.194], [3.832, 10.662, 5.819], [7.696, 3.261, 8.757], [6.073, 1.478, 0.956], [8.142, 5.329, 0.346], [1.184, 9.456, 7.019], [4.642, 1.767, 7.931], [6.842, 3.784, 2.867], [3.461, 1.053, 10.702], [1.526, 6.987, 5.363], [3.789, 3.58, 1.279], [2.606, 3.658, 9.409], [3.006, 6.186, 8.977], [10.854, 3.473, 9.599], [9.691, 2.676, 4.061], [9.715, 5.177, 5.567], [6.204, 9.45, 0.349], [4.162, 7.207, 6.198], [8.654, 8.889, 2.421], [5.645, 6.595, 10.083], [3.037, 9.042, 0.545], [7.073, 3.161, 5.59], [7.3, 0.673, 3.464], [1.32, 10.075, 4.312], [3.829, 9.301, 8.618]], "Sn": [[1.212, 5.119, 8.854], [10.295, 9.607, 3.545], [7.119, 5.113, 9.607]]}}, "structure_relaxed_by_dft": {"cubic_cell_side_angstrom": 10.943, "positions_angstrom": {"In": [[10.125, 4.503, 0.652], [5.989, 3.363, 7.386], [2.325, 10.206, 9.767], [6.721, 9.733, 2.332], [5.337, 3.738, 4.337], [0.222, 0.299, 7.024], [10.911, 7.915, 6.416], [8.156, 7.02, 1.577], [3.973, 4.93, 10.493], [0.099, 1.764, 2.131], [8.381, 1.421, 5.297], [10.243, 10.015, 0.37], [5.301, 7.202, 4.186], [4.116, 1.542, 1.783], [7.732, 9.312, 6.079], [8.081, 6.139, 6.735], [7.691, 2.108, 1.972], [2.768, 2.54, 7.495], [7.456, 9.63, 9.627], [2.864, 5.413, 5.71], [4.755, 7.294, 8.192], [2.75, 8.76, 5.591], [2.556, 4.768, 2.424], [0.004, 3.427, 5.687], [8.293, 4.545, 4.064], [1.583, 2.235, 10.469], [2.547, 9.699, 2.482], [0.093, 6.145, 3.912], [4.835, 7.875, 0.635], [10.005, 7.399, 9.333], [1.525, 7.452, 0.597], [2.54, 0.941, 4.572], [5.148, 10.606, 7.637], [5.364, 1.711, 10.007], [9.255, 2.055, 9.227], [5.477, 0.148, 4.522]], "O": [[3.519, 8.279, 3.679], [4.109, 5.357, 3.894], [1.486, 4.238, 7.03], [6.765, 0.285, 6.22], [10.004, 7.879, 4.536], [9.771, 1.882, 7.001], [4.634, 10.541, 2.619], [9.281, 2.516, 0.745], [0.314, 5.979, 10.517], [9.786, 0.194, 2.322], [0.27, 6.56, 7.902], [7.022, 6.083, 4.908], [6.243, 5.499, 7.691], [6.571, 0.414, 9.013], [4.36, 1.937, 3.991], [8.707, 5.89, 8.697], [8.809, 8.344, 10.725], [9.271, 10.925, 9.599], [0.512, 8.977, 1.927], [1.612, 0.968, 8.555], [9.501, 10.478, 5.35], [1.385, 1.785, 5.962], [5.506, 3.804, 9.765], [0.762, 0.548, 0.298], [3.391, 6.341, 0.929], [8.982, 8.109, 7.216], [9.425, 5.559, 2.564], [6.173, 7.432, 2.216], [6.378, 9.072, 4.509], [4.166, 3.807, 6.259], [2.125, 1.011, 2.563], [6.441, 8.784, 7.824], [1.402, 4.374, 4.286], [0.949, 3.463, 1.322], [0.63, 8.8, 10.047], [1.133, 6.228, 2.197], [3.824, 10.641, 5.814], [7.698, 3.272, 8.716], [6.071, 1.457, 0.963], [8.126, 5.315, 0.345], [1.192, 9.448, 7.029], [4.639, 1.757, 7.916], [6.819, 3.779, 2.846], [3.459, 1.037, 10.685], [1.521, 6.981, 5.351], [3.783, 3.564, 1.289], [2.614, 3.651, 9.399], [3.011, 6.172, 8.953], [10.845, 3.475, 9.573], [9.677, 2.666, 4.042], [9.691, 5.164, 5.563], [6.199, 9.43, 0.33], [4.158, 7.197, 6.182], [8.632, 8.87, 2.425], [5.642, 6.59, 10.067], [3.031, 9.026, 0.539], [7.067, 3.157, 5.565], [7.285, 0.676, 3.466], [1.301, 10.061, 4.312], [3.83, 9.282, 8.598]], "Sn": [[1.216, 5.109, 8.841], [10.267, 9.591, 3.539], [7.107, 5.107, 9.587]]}}, "run_times": ["melt and quench on the learned potential PET-MAD-S 1.6 (with VASP's single points, to correct its pressure), 6 runs (99 to 101 atoms): 2,297 to 10,967 s each on 16 vCPUs (AMD EPYC, Intel Xeon).", "r²SCAN+rVV10 relaxation in VASP, 6 runs (99 to 101 atoms): 787 to 3,609 s each on 16 vCPUs (AMD EPYC, Intel Xeon).", "r²SCAN response to a field in VASP, 4 runs (99 to 101 atoms): 2,724 to 3,618 s each on 16 vCPUs (AMD EPYC).", "r²SCAN+rVV10 force constants in VASP, 4 runs (99 to 101 atoms): 861 to 1,411 s each on 16 vCPUs (AMD EPYC).", "r²SCAN+rVV10 elastic constants in VASP, 6 runs (99 to 101 atoms): 1,351 to 2,676 s each on 16 vCPUs (AMD EPYC, Intel Xeon).", "HSE06 levels in VASP, 4 runs (99 to 101 atoms): 254 to 880 s each on 16 vCPUs (AMD EPYC).", "r²SCAN optical spectrum in VASP, 4 runs (99 to 101 atoms): 1,211 to 1,978 s each on 16 vCPUs (AMD EPYC, Intel Xeon)."]}